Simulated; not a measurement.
{"what": "Decomposition of WO2I in the gas", "formula": "WO2I", "about": "The first step by which one uncharged molecule falls into two, in the gas, which competes with atomic layer deposition. Routes of several steps, chains of radicals, reactions between molecules and those on surfaces weren't searched, and any of them can be far faster. The molecule is a precursor, a co-reactant or a possible by-product of a cycle that deposits a conductor, and may never have been made. Formulas show which atoms are joined, and no multiple bonds.", "method": {"program": "The DFT code, in Gaussian basis sets, with all electrons and scalar relativity (X2C), but for the values that are marked as in plane waves.", "search": "The learned potential OrbMol-v2 searched each species' shapes, conformers and spins. It also ranked the breaking of every bond outside a ring, and the usual eliminations, in which an atom or group moves through a ring of up to six to another that then leaves. It sought the saddles of up to six with low products. DFT followed the loss of each ligand from a metal, and what the potential found likeliest of the rest. Retro-ene steps, those that break two bonds of a ring, and most within one alkyl group weren't searched.", "structures": "The lowest few forms of each low spin, and the saddles, were relaxed in PBE0-D3(BJ), which also gave the harmonic vibrations. That used x2c-TZVPPall on C and H, and the energies' basis on other atoms.", "energies": "Single points on those structures, each with a search for lower electronic states, in x2c-TZVPPall (quadruple zeta from K on) with added diffuse functions, and with no counterpoise correction. Open shells are unrestricted, and so is a singlet where that lowers it. Each species has the spin that is lowest in ωB97M-V, which is the main method, and a saddle has the molecule's. ωB97M(2) is a double hybrid, which can fail badly for a partly filled d shell.", "CCSD(T)": "On restricted Hartree–Fock orbitals, in x2c-TZVPPall, plus MP2's change on going to x2c-QZVPPall with added diffuse functions. Hf to Hg instead have cc-pwCVTZ-PP and cc-pwCVQZ-PP, with core potentials. The valence is correlated, with any shells just under it. It isn't extrapolated to a complete basis.", "plane_waves": "Four functionals that are used on metals' surfaces are shown for comparison, and enter no rate. They are PAW single points on the same structures and spins, with 10 Å or more between periodic images, and cutoffs centred on 510 or 570 eV. RPBE has no dispersion, and optB88-vdW is close kin to rev-vdW-DF2, so their agreement shows little.", "thermal_terms": "An ideal gas of rigid rotors with unscaled harmonic vibrations, in one conformer. The entropy of modes under about 100 cm⁻¹ is damped by Grimme's formula. All the methods share these terms, and the spin–orbit shift.", "charges_and_bond_orders": "Intrinsic charges come from the DFT code's own form of intrinsic atomic orbitals, and bond orders are Wiberg–Mayer indices in similar orbitals.", "rates": "A channel with a saddle has transition-state theory's rate, with no tunnelling. One without is a rough ceiling, as no path was calculated: the equilibrium constant, times the rate at which its products would rejoin at every collision of hard spheres 5 Å across. That ceiling and kT/h cap every channel. A barrier to rejoining, a change of spin or the need to line up can make the real rate lower by powers of ten. Each is then slowed to 100 Pa of N2 by Lindemann and Hinshelwood's formula, with strong collisions and harmonic states. They're forward rates alone, and an error of 10 kJ/mol changes one 8-fold at 300 °C. The shared entropies' error can be tenfold too, and isn't in the spread."}, "check_against_measurements": "On 30 measured transition metals' bond enthalpies (nearly all to F, Cl or methyl, and none of them to Zr or Hf), ωB97M-V is off by a mean of 18 kJ/mol (4.8%), and passes the marks that were set beforehand. Those had too few cases like this molecule's fastest channel to check it. Against 5 measured rates of silanes' and aluminium alkyls' eliminations at high pressure, the rates were off by a mean factor of 18.1 in ωB97M-V, 19.8 in PBE0-D3(BJ) and 86.0 in r²SCAN-D4. As free-energy barriers, in ωB97M-V, 8 differences between them of over 0.2 eV (0.68 on average) were 29% off, and 100% had the right sign. So ωB97M-V missed our pass mark (tenfold, with differences under 50% off and 85% right in sign). No transition metal's rate was checked, nor the slowing at low pressure.", "searched": {"starts_of_the_molecule": 20, "channels_ranked_by_the_learned_potential": 3, "saddles_sought": 0, "saddles_that_it_found": 0}, "doubts": ["Some of these results are doubtful; see the notes after them."], "channels": [{"reaction": "WO2I → WO2 + I", "how": "a ligand leaves the metal", "products_less_the_molecule": {"enthalpy_at_298_K_kJ_per_mol": {"ωB97M-V": 318.3, "PBE0-D3(BJ)": 336.7, "r²SCAN-D4": 339.8, "ωB97M(2)": 334.2, "CCSD(T)": 316.5}, "agreement": "They agree on its sign, and span 23 kJ/mol, or 7% of ωB97M-V's.", "the_same_in_plane_waves": {"rev-vdW-DF2": 318.8, "r²SCAN+rVV10": 339.3, "optB88-vdW": 317.5, "RPBE": 302.1}, "spin–orbit_shift_within_those_kJ_per_mol (self-consistent two-component PBE0's)": -31.4, "PBE0-D3(BJ)_entropy_at_298_K_and_1_bar_J_per_mol_K": 107}, "ceiling_on_the_forward_rate_at_300_°C": {"log10_per_s_in_100_Pa_of_N2": {"ωB97M-V": -16.2, "PBE0-D3(BJ)": -17.8, "r²SCAN-D4": -18.0, "ωB97M(2)": -17.5, "CCSD(T)": -16.0}, "in_ωB97M-V": {"at_high_pressure": {"log10_per_s": -13.7, "Arrhenius_energy_kJ_per_mol": 317, "log10_of_the_prefactor_per_s": 15.2}, "log10_of_the_share_of_10_Pa_of_this_reactant_that_this_step_alone_would_split_at_equilibrium": -9.7}}}, {"reaction": "WO2I → WOI + O", "how": "a ligand leaves the metal", "products_less_the_molecule": {"enthalpy_at_298_K_kJ_per_mol": {"ωB97M-V": 666.0, "PBE0-D3(BJ)": 662.5, "r²SCAN-D4": 701.0, "ωB97M(2)": 694.4, "CCSD(T)": 684.0}, "agreement": "They agree on its sign, and span 39 kJ/mol, or 6% of ωB97M-V's.", "the_same_in_plane_waves": {"rev-vdW-DF2": 745.1, "r²SCAN+rVV10": 702.7, "optB88-vdW": 734.7, "RPBE": 696.3}, "spin–orbit_shift_within_those_kJ_per_mol (self-consistent two-component PBE0's)": -2.5, "PBE0-D3(BJ)_entropy_at_298_K_and_1_bar_J_per_mol_K": 142}, "ceiling_on_the_forward_rate_at_300_°C": {"log10_per_s_in_100_Pa_of_N2": {"ωB97M-V": -46.1, "PBE0-D3(BJ)": -45.8, "r²SCAN-D4": -49.2, "ωB97M(2)": -48.6, "CCSD(T)": -47.7}, "in_ωB97M-V": {"at_high_pressure": {"log10_per_s": -43.2, "Arrhenius_energy_kJ_per_mol": 665, "log10_of_the_prefactor_per_s": 17.4}, "log10_of_the_share_of_10_Pa_of_this_reactant_that_this_step_alone_would_split_at_equilibrium": -24.6}}}], "these_channels_together": {"conditions": "10 Pa of the vapour in 100 Pa of N2. In ωB97M-V at 300 °C the fastest is WO2I → WO2 + I, which has only a ceiling. It's for single molecules, with no oligomer counted.", "fastest_of_them_at_300_°C": "the same in every method", "log10_of_the_ceiling_on_the_forward_rate_per_s": {"100 °C": {"ωB97M-V": -31.2, "PBE0-D3(BJ)": -33.7, "r²SCAN-D4": -34.1, "ωB97M(2)": -33.3, "CCSD(T)": -31.0}, "200 °C": {"ωB97M-V": -22.1, "PBE0-D3(BJ)": -24.0, "r²SCAN-D4": -24.3, "ωB97M(2)": -23.7, "CCSD(T)": -21.9}, "300 °C": {"ωB97M-V": -16.2, "PBE0-D3(BJ)": -17.8, "r²SCAN-D4": -18.0, "ωB97M(2)": -17.5, "CCSD(T)": -16.0}, "400 °C": {"ωB97M-V": -12.1, "PBE0-D3(BJ)": -13.4, "r²SCAN-D4": -13.7, "ωB97M(2)": -13.3, "CCSD(T)": -12.0}}, "spread_across_methods_in_powers_of_ten": {"100 °C": 3.1, "200 °C": 2.4, "300 °C": 2.0, "400 °C": 1.7}, "°C_at_which_the_ceiling_on_the_forward_rate_reaches_0.01_per_s": {"ωB97M-V": "over 800", "PBE0-D3(BJ)": "over 800", "r²SCAN-D4": "over 800", "ωB97M(2)": "over 800", "CCSD(T)": "over 800"}, "°C_at_which_WO2I → WO2 + I_alone_would_split_1%_of_10_Pa_of_its_reactant_at_equilibrium": {"ωB97M-V": "over 800", "PBE0-D3(BJ)": "over 800", "r²SCAN-D4": "over 800", "ωB97M(2)": "over 800", "CCSD(T)": "over 800"}}, "species": [{"species": "WO2I", "spin_in_ωB97M-V": "doublet", "spins_relaxed_in_DFT": ["doublet"], "in_PBE0-D3(BJ)": {"ligands": [{"ligand": "I", "count": 1, "distances_Å": {"W–I": [2.611]}, "summed_bond_order": 0.95, "intrinsic_charge_e": -0.29}, {"ligand": "O", "count": 2, "distances_Å": {"W–O": [1.692]}, "summed_bond_order": 1.89, "intrinsic_charge_e": -0.55}], "centre's_charge_e": {"intrinsic": 1.4, "Bader": 2.18}, "dipole_moment_D": 2.78, "highest_filled_level_eV": -7.7, "orbital_gap_eV": 3.93, "zero_point_energy_kJ_per_mol": 17.0, "entropy_at_298_K_J_per_mol_K": 347, "atoms_Å": "W 0.000 0.000 0.000; I 1.781 0.706 -1.773; O -0.112 -1.618 0.482; O -1.526 0.731 -0.002"}}, {"species": "WO2", "spin_in_ωB97M-V": "broken-symmetry singlet", "spins_relaxed_in_DFT": ["singlet", "triplet"], "other_low_spins'_electronic_energies_over_it_kJ_per_mol": {"triplet": {"ωB97M-V": 20.7, "PBE0-D3(BJ)": 12.4, "r²SCAN-D4": 12.0, "ωB97M(2)": 24.8}}, "in_PBE0-D3(BJ)": {"ligands": [{"ligand": "O", "count": 2, "distances_Å": {"W–O": [1.678]}, "summed_bond_order": 2.07, "intrinsic_charge_e": -0.52}], "centre's_charge_e": {"intrinsic": 1.04, "Bader": 1.71}, "atoms_Å": "W 0.000 0.000 0.000; O 0.652 0.683 1.387; O 0.245 -1.656 0.117"}}, {"species": "I", "spin_in_ωB97M-V": "doublet"}, {"species": "WOI", "spin_in_ωB97M-V": "quartet", "spins_relaxed_in_DFT": ["doublet", "quartet"], "other_low_spins'_electronic_energies_over_it_kJ_per_mol": {"broken-symmetry doublet": {"ωB97M-V": 48.2, "PBE0-D3(BJ)": 56.3, "r²SCAN-D4": 37.5, "ωB97M(2)": 54.2}}, "in_PBE0-D3(BJ)": {"ligands": [{"ligand": "I", "count": 1, "distances_Å": {"W–I": [2.642]}, "summed_bond_order": 0.88, "intrinsic_charge_e": -0.41}, {"ligand": "O", "count": 1, "distances_Å": {"W–O": [1.678]}, "summed_bond_order": 2.07, "intrinsic_charge_e": -0.51}], "centre's_charge_e": {"intrinsic": 0.92, "Bader": 1.38}, "atoms_Å": "W 0.000 0.000 0.000; I 1.594 1.356 1.613; O -0.350 -1.596 -0.384"}}, {"species": "O", "spin_in_ωB97M-V": "triplet", "other_low_spins'_electronic_energies_over_it_kJ_per_mol": {"broken-symmetry singlet": {"ωB97M-V": 85.8, "PBE0-D3(BJ)": 72.3, "r²SCAN-D4": 61.5, "ωB97M(2)": 87.5}}}], "relaxed_again_in_plane_waves": {"method": "From the same search, relaxed in rev-vdW-DF2 with the spin held, and with vibrations by finite differences. Its entropy is harmonic, at 1 bar, with softer modes raised to 50 cm⁻¹.", "species": [{"species": "WO2I", "in_rev-vdW-DF2": {"spin": "doublet", "entropy_at_298_K_J_per_mol_K": 349, "wavenumbers_cm⁻¹_(imaginary_as_negative)": "99 129 199 337 958 1002"}}]}, "notes_on_the_results": {"doubts": ["In ωB97M-V, WO2 is a mixture of spins (⟨S²⟩ is 0.44, against 0.00 for a pure singlet), and its energy isn't corrected for that."]}, "run_times": ["search over shapes, conformers and spins, with the learned potential OrbMol-v2, 3 runs (3 to 4 atoms): 15 to 22 s each on 4 vCPUs (AMD EPYC).", "rev-vdW-DF2 relaxations and vibrations in plane waves, in the DFT code (4 atoms): 861 s on 8 vCPUs (AMD EPYC).", "single points in four functionals in plane waves, in the DFT code, 7 runs (1 to 4 atoms): 57 to 320 s each on 8 vCPUs (AMD EPYC).", "PBE0-D3(BJ) relaxations and vibrations, in the DFT code, 5 runs (1 to 4 atoms): 7 to 2,275 s each on 4 vCPUs (AMD EPYC).", "single points in four functionals, with PBE0's charges and bond orders, in the DFT code, 8 runs (1 to 4 atoms): 4 to 311 s each on 4 vCPUs (AMD EPYC).", "survey of the ways to fall apart, with the learned potential OrbMol-v2 (4 atoms): 25 s on 4 vCPUs (AMD EPYC).", "PBE0 single points without and with spin–orbit coupling, in the DFT code, 5 runs (1 to 4 atoms): 5 to 34 s each on 4 vCPUs (AMD EPYC).", "CCSD(T) in a triple-zeta basis, and MP2 in a quadruple-zeta one, in the DFT code (4 atoms): 131 s on 16 vCPUs (AMD EPYC).", "CCSD(T) in a triple-zeta basis, and MP2 in a quadruple-zeta one, in the DFT code, 2 runs (3 atoms): 17 to 68 s each on 8 vCPUs (AMD EPYC).", "CCSD(T) in a triple-zeta basis, and MP2 in a quadruple-zeta one, in the DFT code, 2 runs (1 atoms): 3 to 5 s each on 4 vCPUs (AMD EPYC)."]}